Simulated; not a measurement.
{"formula": "LaB2O4F", "space_group": "Pbca", "property": "electric field gradients and quadrupole couplings", "method": {"name": "r²SCAN", "program": "dft", "known_error": "In our tests on 74 crystals, 83 quadrupole couplings of various elements lay typically 10% from the measured ones, and within 25% four times in five, though small ones can be far off."}, "notes": ["The gradients are for atoms at rest. Vzz is the tensor's principal value of largest size. A coupling is the size of eQVzz/h, for the isotope's tabulated quadrupole moment Q (Stone, IAEA, INDC(NDS)-0833, 2021). A site's number counts its element's sites in the structure's order.", "The remaining notes are on the crystal's structure and ground state.", "The gap in r²SCAN is typically 20 to 30% too narrow, by our tests."], "values": {"sites": {"La": {"Vzz_1e21_V_per_m2": 11.0, "asymmetry": 0.51, "isotope": "139La", "quadrupole_coupling_size_MHz": 54.9, "highest_NQR_line_MHz": 11.4}, "B1": {"Vzz_1e21_V_per_m2": 2.66, "asymmetry": 0.45, "Vzz_axis": "at 89° to its shortest bond (to O)", "isotope": "11B", "quadrupole_coupling_size_MHz": 2.61, "highest_NQR_line_MHz": 1.35}, "B2": {"Vzz_1e21_V_per_m2": 2.49, "asymmetry": 0.52, "Vzz_axis": "at 90° to its shortest bond (to O)", "isotope": "11B", "quadrupole_coupling_size_MHz": 2.44, "highest_NQR_line_MHz": 1.28}, "O1": {"Vzz_1e21_V_per_m2": -5.91, "asymmetry": 0.62, "isotope": "17O", "quadrupole_coupling_size_MHz": 3.66, "highest_NQR_line_MHz": 1.03}, "O2": {"Vzz_1e21_V_per_m2": 8.14, "asymmetry": 0.24, "isotope": "17O", "quadrupole_coupling_size_MHz": 5.04, "highest_NQR_line_MHz": 1.49}, "O3": {"Vzz_1e21_V_per_m2": 8.91, "asymmetry": 0.23, "isotope": "17O", "quadrupole_coupling_size_MHz": 5.51, "highest_NQR_line_MHz": 1.64}, "O4": {"Vzz_1e21_V_per_m2": -5.73, "asymmetry": 0.6, "isotope": "17O", "quadrupole_coupling_size_MHz": 3.54, "highest_NQR_line_MHz": 1.0}, "F": {"Vzz_1e21_V_per_m2": -2.08, "asymmetry": 0.38}}}, "structure": {"cell": {"a": 7.324, "b": 8.245, "c": 12.676}, "sites": [["La", "8c", 0.2479, 0.1134, 0.0234], ["B", "8c", 0.1543, 0.66, 0.3274], ["B", "8c", 0.2392, 0.5899, 0.7286], ["O", "8c", 0.0732, 0.6032, 0.4139], ["O", "8c", 0.1907, 0.6729, 0.8202], ["O", "8c", 0.2063, 0.5702, 0.2407], ["O", "8c", 0.2281, 0.6435, 0.6305], ["F", "8c", 0.0689, 0.1342, 0.4505]], "relaxed_in": "r²SCAN", "starting_structure": "a calculated one from the Materials Project"}, "ground_state": {"method": "r²SCAN", "program": "dft", "energy_above_hull_meV_per_atom": 17, "magnetic_order": "none"}, "notes_on_the_results": {"notes": ["By Löwdin's projections, B1's p orbital along the axis of Vzz holds 0.49 electrons, and the two across it 0.63 each on average; B2's p orbital along the axis of Vzz holds 0.52 electrons, and the two across it 0.62 each on average. These counts move charge from anions to cations, so they compare only between sites with like neighbours, and to about 0.03 electron. In our tests an imbalance of under 0.2 electron followed the gradient poorly."]}, "run_times": {"this_property": ["r²SCAN single point with electric field gradients (64 atoms, 75 k-points): 30 s on 16 vCPUs (AMD EPYC).", "r²SCAN single point (64 atoms, 75 k-points): 39 s on 16 vCPUs (AMD EPYC).", "Together these used 18 vCPU-minutes."]}}